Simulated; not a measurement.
{"material": "amorphous SiO₂/largely crystalline HfO₂ with an oxide layer of 75% Ta and 25% Pr", "family": "dipole layers between amorphous silica and largely crystalline hafnia", "design": {"dopant": "Pr", "codopant": "Ta", "share": 75}, "added_cations_1e14_per_cm2": {"Pr": 1.81, "Ta": 5.44}, "method": "Learned potentials made this structure. NEP89 quenched the two films, and PET-MAD relaxed them, and then, with every mass set to 25 u, melted the middle of the stack at 5000 K, held it at 3200 K for 4.5 ps, cooled it to 1400 K in 9 ps and then to 100 K, and relaxed it. r²SCAN in our DFT code at 500 eV (PAW, Γ point, dipole correction) then relaxed it for up to 12 steps, towards 0.12 eV/Å. Atoms tagged 0 stayed where the potentials put them, and those tagged 2 moved as one body. The undoped stacks' and crystalline oxides' values were calculated beforehand in our DFT code, with the same PAW files. A threshold shift is the vacuum step of a blank, which is the same stack with a layer of HfO₂, less this stack's. The learned potential is poor for open 4f shells, so it melted La in place of Pr, and only the DFT relaxation tells the two apart. There Pr is trivalent, with its 4f electrons held in the core, so their levels are left out of the gap.", "check_against_measurements": "This method missed its check: for six elements, differences between mean shifts were 0.32 V off, where 0.25 was allowed and predicting no change gives 0.44. That supports a large change's direction, and not its size. The other quantities are unchecked. No measured shift was compared for Pr.", "limits": "There is no silicon channel, gate metal or fixed charge, and the layer was put at the interface by hand. The potentials have no explicit long-range electrostatics. PET-MAD's energies favour large dipoles more than r²SCAN's do, so it probably exaggerates differences between layers. The slab's free faces can set its gap. The melt's height is fixed by an assumed volume for each oxide, which the added thickness mostly repeats.", "note": "This is one small glass. Its step scatters from glass to glass by 0.6 to 1.2 V, depending on the layer, so only the mean of many is a prediction. A state's shares are as our DFT code divides it among the atoms, and another division would give other shares.", "caution": "Some of these results are doubtful; see the notes after them.", "zero_of_the_shifts": "The blank only adds HfO₂ to HfO₂, which should shift nothing, yet its vacuum step lies 0.26 ± 0.05 V from that of the stack with no layer, for an unknown cause. So the zero of these shifts is unsure by about that much, and those from the blank were mostly more negative than the measured ones. This layer's mean shift is negative from the blank and positive from the stack with no layer, so the calculation doesn't show which way it moves a threshold.", "threshold_shift_of_all_cells_V": {"mean": -0.26, "standard_error": 0.074, "cells": 127, "mean_from_the_stack_with_no_layer": 0.009}, "r2SCAN": {"vacuum_step_hafnia_less_silica_eV": -0.663, "slab_gap_eV": 4.032, "highest_filled_state_shares": {"O": 0.95, "Si": 0.0, "Hf": 0.04, "Ta": 0.0, "Pr": 0.0}, "lowest_empty_state_shares": {"O": 0.34, "Si": 0.0, "Hf": 0.04, "Ta": 0.61, "Pr": 0.0}, "threshold_shift_V": -1.159, "largest_force_left_eV_per_angstrom": 0.093, "dopants": {"Pr": {"effective_coordination_number": 4.73, "oxygen_bond_angstrom": 2.354, "share_of_its_oxygens_on_Si": 0.1, "share_of_its_oxygens_on_Hf": 0.3}, "Ta": {"effective_coordination_number": 4.36, "oxygen_bond_angstrom": 1.899, "share_of_its_oxygens_on_Si": 0.09, "share_of_its_oxygens_on_Hf": 0.41}}, "Si_O_Si_bridges": 47, "oxygens_on_one_Si": 2, "O_O_bonds": 0}, "structure_from_the_learned_potentials": {"cell_angstrom": [10.5, 10.5, 30.0], "elements": "O O Si O O O O O O Si Si Si Si O O Si O Si O O O Si Si O O Si O O Si O O O O Si O Si Si O O Si O O O O O O O O Si O O O Si O O O O Si Si Si Si O Si Si O O O O O Si O O Hf O O Hf O Hf Hf O O O Hf Hf O O Hf O Hf O Hf O O O Hf O Hf O O O O O Hf O O O O O O O O O O O O O O O O Hf O O Hf Hf O O O Hf O O Hf Hf O O O Hf O O Hf Hf O Hf Hf Hf Ta O O Pr Ta O O O Ta O O Pr O O Ta O O O O O O O Ta Ta O O", "tags": "11001001010010001110111011101010100111100110100101100101011000010011101021212121212121112222221211111221222211121111211111121122221122221221212211111111111111111111111111", "positions_angstrom": [[0.69, 2.67, 13.18], [4.298, 8.514, 10.046], [0.344, 5.976, 6.379], [9.718, 9.804, 5.568], [4.927, 2.517, 10.889], [4.152, 6.838, 8.066], [7.251, 0.693, 5.452], [9.308, 4.383, 10.995], [0.529, 8.757, 7.686], [6.911, 9.798, 11.494], [0.458, 9.596, 9.058], [3.5, 6.407, 6.639], [5.628, 5.565, 11.786], [6.832, 5.11, 6.929], [0.654, 3.058, 8.111], [5.507, 4.121, 6.798], [6.847, 10.325, 9.96], [9.461, 8.401, 11.239], [7.882, 5.751, 9.268], [6.113, 8.684, 8.072], [1.582, 2.47, 10.583], [5.665, 3.518, 9.829], [8.479, 5.739, 10.778], [4.323, 5.068, 6.182], [0.152, 8.87, 12.253], [1.591, 9.432, 11.736], [5.169, 4.383, 12.804], [5.189, 3.599, 8.306], [0.488, 2.088, 9.429], [5.562, 2.706, 5.926], [7.23, 5.842, 11.832], [8.28, 10.356, 7.655], [7.583, 0.331, 12.491], [6.818, 10.139, 8.338], [4.544, 0.043, 5.536], [1.805, 2.064, 12.164], [4.793, 2.816, 12.496], [5.457, 9.418, 12.107], [9.6, 9.236, 9.859], [5.759, 1.071, 6.089], [3.595, 9.379, 7.686], [4.722, 6.86, 12.056], [5.315, 5.027, 10.308], [9.48, 6.137, 7.309], [3.236, 2.528, 12.788], [8.721, 3.647, 7.659], [3.735, 7.748, 5.677], [1.639, 9.231, 10.124], [0.486, 8.895, 6.052], [9.564, 1.969, 10.234], [9.633, 6.828, 11.006], [1.92, 6.02, 6.857], [4.563, 8.34, 8.49], [8.174, 2.735, 12.551], [1.916, 9.595, 5.607], [7.221, 3.103, 10.051], [0.292, 7.362, 5.483], [4.348, 8.355, 11.627], [7.407, 1.607, 13.445], [8.717, 0.44, 6.184], [3.476, 9.358, 6.058], [0.119, 4.393, 5.9], [10.071, 3.192, 6.895], [8.545, 2.967, 10.987], [9.642, 1.796, 6.182], [0.574, 0.648, 8.682], [2.895, 8.631, 12.343], [1.754, 0.454, 12.171], [5.803, 1.965, 13.456], [8.234, 5.179, 7.796], [7.909, 8.536, 11.646], [5.866, 0.78, 7.685], [6.625, 5.894, 23.021], [10.098, 3.108, 20.694], [4.876, 7.008, 22.73], [6.733, 6.831, 19.14], [6.623, 4.522, 24.494], [4.841, 4.288, 20.452], [1.377, 3.231, 24.122], [6.62, 8.331, 20.658], [3.126, 4.522, 24.492], [6.702, 0.401, 20.761], [8.376, 8.481, 24.117], [3.094, 1.595, 19.217], [1.378, 9.736, 22.535], [10.183, 1.737, 16.899], [8.345, 4.215, 20.456], [1.359, 5.425, 18.907], [3.124, 5.894, 23.019], [3.125, 9.772, 24.493], [10.126, 0.648, 23.017], [10.126, 4.524, 24.494], [3.126, 2.081, 24.548], [6.626, 7.331, 24.546], [1.398, 9.341, 20.396], [1.377, 4.486, 22.538], [10.085, 6.818, 19.155], [8.494, 0.274, 18.648], [1.311, 7.941, 18.91], [3.09, 5.624, 20.84], [5.273, 6.827, 14.654], [8.374, 4.486, 22.539], [8.376, 3.23, 24.121], [1.246, 0.803, 15.024], [10.126, 2.083, 24.546], [3.125, 7.33, 24.544], [4.876, 1.759, 22.731], [10.126, 7.334, 24.545], [10.142, 5.623, 20.882], [2.197, 8.981, 16.588], [8.416, 8.047, 18.917], [8.374, 9.736, 22.533], [1.198, 0.169, 18.829], [10.065, 0.401, 20.82], [2.866, 1.276, 17.2], [3.085, 0.308, 20.829], [8.375, 7.01, 22.73], [3.29, 8.293, 20.32], [6.616, 5.637, 20.89], [6.596, 1.717, 19.176], [10.133, 8.345, 20.705], [6.544, 3.135, 20.651], [10.109, 1.724, 19.2], [6.625, 0.645, 23.021], [1.388, 2.721, 18.973], [3.166, 3.084, 20.685], [10.125, 9.774, 24.487], [1.377, 8.481, 24.118], [4.875, 9.732, 22.536], [1.377, 1.762, 22.73], [8.429, 9.456, 20.383], [1.382, 4.185, 20.468], [4.877, 4.484, 22.536], [6.626, 2.081, 24.547], [6.626, 9.772, 24.492], [4.876, 8.478, 24.12], [4.878, 5.626, 18.939], [8.375, 1.762, 22.73], [3.125, 0.645, 23.022], [2.948, 6.678, 18.927], [1.375, 7.011, 22.729], [4.936, 9.417, 20.408], [10.125, 5.896, 23.022], [4.877, 3.23, 24.119], [1.393, 0.065, 16.771], [9.994, 9.748, 16.476], [7.345, 9.341, 16.408], [3.116, 7.587, 15.069], [10.059, 5.974, 15.375], [8.367, 5.528, 18.987], [1.025, 6.572, 14.485], [2.06, 3.511, 15.603], [6.664, 5.97, 15.421], [6.753, 6.58, 17.104], [8.379, 6.409, 14.614], [4.069, 4.005, 16.754], [8.157, 1.285, 14.858], [9.851, 4.095, 15.342], [5.633, 9.816, 17.124], [6.037, 4.248, 15.684], [6.546, 1.108, 17.146], [4.607, 9.546, 15.713], [4.86, 0.285, 18.864], [8.332, 2.763, 18.921], [4.806, 2.852, 18.774], [3.25, 6.204, 16.959], [0.596, 2.63, 15.121], [8.523, 0.346, 16.579], [10.134, 6.568, 17.077], [5.33, 8.391, 18.433]]}, "structure_after_r2SCAN": {"cell_angstrom": [10.5, 10.5, 30.0], "elements": "O O Si O O O O O O Si Si Si Si O O Si O Si O O O Si Si O O Si O O Si O O O O Si O Si Si O O Si O O O O O O O O Si O O O Si O O O O Si Si Si Si O Si Si O O O O O Si O O Hf O O Hf O Hf Hf O O O Hf Hf O O Hf O Hf O Hf O O O Hf O Hf O O O O O Hf O O O O O O O O O O O O O O O O Hf O O Hf Hf O O O Hf O O Hf Hf O O O Hf O O Hf Hf O Hf Hf Hf Ta O O Pr Ta O O O Ta O O Pr O O Ta O O O O O O O Ta Ta O O", "tags": "11001001010010001110111011101010100111100110100101100101011000010011101021212121212121112222221211111221222211121111211111121122221122221221212211111111111111111111111111", "positions_angstrom": [[0.623, 2.822, 13.078], [4.286, 8.566, 10.035], [0.344, 5.976, 6.379], [9.718, 9.804, 5.568], [4.924, 2.558, 10.885], [4.152, 6.838, 8.066], [7.251, 0.693, 5.452], [9.323, 4.419, 10.887], [0.529, 8.757, 7.686], [6.912, 9.862, 11.504], [0.458, 9.596, 9.058], [3.5, 6.407, 6.639], [5.629, 5.611, 11.729], [6.832, 5.11, 6.929], [0.654, 3.058, 8.111], [5.507, 4.121, 6.798], [6.856, 10.337, 9.953], [9.457, 8.444, 11.257], [7.881, 5.809, 9.243], [6.113, 8.684, 8.072], [1.59, 2.485, 10.557], [5.668, 3.538, 9.82], [8.484, 5.779, 10.751], [4.323, 5.068, 6.182], [0.152, 8.941, 12.247], [1.59, 9.502, 11.733], [5.126, 4.463, 12.754], [5.189, 3.599, 8.306], [0.492, 2.089, 9.423], [5.562, 2.706, 5.926], [7.234, 5.864, 11.801], [8.28, 10.356, 7.655], [7.556, 0.449, 12.462], [6.818, 10.139, 8.338], [4.544, 0.043, 5.536], [1.765, 2.137, 12.157], [4.749, 2.895, 12.48], [5.452, 9.486, 12.097], [9.599, 9.231, 9.848], [5.759, 1.071, 6.089], [3.595, 9.379, 7.686], [4.746, 6.915, 11.975], [5.337, 5.06, 10.257], [9.48, 6.137, 7.309], [3.196, 2.606, 12.773], [8.721, 3.647, 7.659], [3.735, 7.748, 5.677], [1.644, 9.27, 10.128], [0.486, 8.895, 6.052], [9.564, 1.976, 10.222], [9.624, 6.869, 11.032], [1.92, 6.02, 6.857], [4.563, 8.34, 8.49], [8.116, 2.862, 12.475], [1.916, 9.595, 5.607], [7.225, 3.119, 9.98], [0.292, 7.362, 5.483], [4.356, 8.415, 11.618], [7.366, 1.746, 13.385], [8.717, 0.44, 6.184], [3.476, 9.358, 6.058], [0.119, 4.393, 5.9], [10.071, 3.192, 6.895], [8.545, 3.012, 10.922], [9.642, 1.796, 6.182], [0.574, 0.648, 8.682], [2.903, 8.703, 12.342], [1.727, 0.518, 12.195], [5.762, 2.063, 13.444], [8.234, 5.179, 7.796], [7.921, 8.615, 11.695], [5.866, 0.78, 7.685], [6.426, 6.265, 22.922], [9.907, 3.476, 20.605], [4.678, 7.379, 22.631], [6.532, 7.201, 19.046], [6.425, 4.892, 24.394], [4.653, 4.669, 20.354], [1.179, 3.602, 24.022], [6.417, 8.696, 20.567], [2.928, 4.892, 24.393], [6.504, 0.77, 20.662], [8.178, 8.852, 24.018], [2.911, 1.969, 19.144], [1.18, 10.107, 22.435], [10.044, 2.074, 16.816], [8.151, 4.575, 20.359], [1.181, 5.782, 18.806], [2.926, 6.265, 22.919], [2.927, 10.142, 24.394], [9.928, 1.019, 22.918], [9.927, 4.895, 24.395], [2.928, 2.452, 24.449], [6.428, 7.701, 24.447], [1.2, 9.695, 20.32], [1.179, 4.856, 22.438], [9.878, 7.179, 19.055], [8.337, 0.617, 18.581], [1.098, 8.299, 18.836], [2.895, 6.002, 20.736], [5.121, 7.286, 14.546], [8.176, 4.857, 22.439], [8.178, 3.601, 24.022], [1.103, 1.069, 14.968], [9.928, 2.453, 24.446], [2.927, 7.701, 24.444], [4.678, 2.13, 22.631], [9.928, 7.704, 24.446], [9.945, 5.987, 20.773], [2.115, 9.336, 16.63], [8.217, 8.411, 18.827], [8.176, 10.106, 22.434], [1.024, 0.537, 18.772], [9.877, 0.765, 20.736], [2.685, 1.658, 17.133], [2.904, 0.672, 20.739], [8.177, 7.381, 22.63], [3.101, 8.669, 20.208], [6.408, 6.002, 20.79], [6.407, 2.088, 19.084], [9.932, 8.706, 20.619], [6.345, 3.499, 20.55], [9.93, 2.091, 19.126], [6.427, 1.016, 22.921], [1.201, 3.085, 18.9], [2.986, 3.457, 20.592], [9.927, 10.145, 24.388], [1.179, 8.852, 24.018], [4.677, 10.103, 22.437], [1.179, 2.133, 22.631], [8.236, 9.808, 20.304], [1.19, 4.557, 20.373], [4.678, 4.854, 22.436], [6.428, 2.451, 24.447], [6.428, 10.142, 24.393], [4.678, 8.849, 24.02], [4.677, 5.997, 18.828], [8.177, 2.132, 22.63], [2.927, 1.016, 22.922], [2.742, 7.057, 18.833], [1.177, 7.381, 22.629], [4.744, 9.798, 20.309], [9.927, 6.267, 22.922], [4.678, 3.6, 24.02], [1.25, 0.4, 16.734], [9.876, 10.038, 16.501], [7.176, 9.678, 16.298], [2.949, 7.966, 15.046], [9.901, 6.291, 15.27], [8.15, 5.887, 18.893], [0.868, 6.968, 14.431], [1.925, 3.806, 15.478], [6.48, 6.38, 15.325], [6.562, 6.988, 17.006], [8.22, 6.755, 14.526], [3.873, 4.386, 16.698], [8.13, 1.523, 14.792], [9.738, 4.406, 15.148], [5.463, 10.182, 17.018], [5.82, 4.672, 15.583], [6.423, 1.449, 17.06], [4.431, 9.952, 15.604], [4.681, 0.668, 18.759], [8.149, 3.116, 18.837], [4.618, 3.233, 18.668], [3.053, 6.556, 16.858], [0.458, 2.911, 15.027], [8.392, 0.625, 16.543], [9.927, 6.831, 16.99], [5.149, 8.777, 18.333]]}, "notes_on_the_results": {"known_limit": "Where our DFT code holds a lanthanide's 4f shell in the core, it uses pslibrary's PAW files with an added f projector. That projector was set by agreement with VASP, so a repeat in VASP isn't wholly independent. "}, "run_times": ["melt and quench of 2 cells with the learned potential PET-MAD, 64 runs (170 atoms): 3,091 to 5,997 s each on 4 vCPUs (AMD EPYC, Intel Xeon).", "r²SCAN relaxation in our DFT code, 128 runs (170 atoms): 136 to 836 s each on 16 vCPUs (AMD EPYC, Intel Xeon).", "HSE06 single point in our DFT code, 4 runs (170 atoms): 491 to 578 s each on 16 vCPUs (AMD EPYC)."]}